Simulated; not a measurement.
{"formula": "Ca2Mn2C2N", "space_group": "C2/m", "property": "relaxed structure and formation energy", "method": {"name": "r²SCAN", "program": "dft", "known_error": "On magnetic metals in our tests, it missed measured formation enthalpies by 0.08 eV per atom and volumes by 2% on average. Its competing phases and elements may have used any of our builds. Put on one zero, their energies agreed within 0.13 meV per atom in nine of ten, but about one magnetic run in fifty ended in another state."}, "notes": ["A learned potential took the relaxation's first steps, and DFT finished it. No distortion of lower symmetry was looked for, except any that an order of spins or orbitals brings, so the crystal may be unstable against one.", "The hull is built from a list of measured and predicted phases of these elements, in the same method. Most of those were relaxed by a learned potential and then loosely by DFT, which in a few left the potential's cell as it was.", "In our tests the cohesive energies of 22 transition metals missed by 0.4 eV per atom on average, and a compound carries its elements' errors in proportion.", "The states at the Fermi level are averaged over about 0.1 eV.", "Our list of phases has no other structure of this formula, so none was compared.", "r²SCAN can give a metal moments that are too large, or that the real one lacks, and can choose the wrong order."], "structure": {"cell": {"a": 10.396, "b": 3.359, "c": 6.237, "beta": 123.46}, "sites": [["Ca", "4i", 0.4338, 0, 0.6759], ["Mn", "4i", 0.1988, 0, 0.0822], ["C", "4i", 0.2024, 0, 0.7629], ["N", "2a", 0, 0, 0]], "relaxed_in": "r²SCAN", "before_relaxation": {"source": "a calculated one from the Alexandria database", "space_group": "C2/m", "cell": {"a": 10.211, "b": 3.361, "c": 6.295, "beta": 123.8}, "sites": [["Ca", "4i", 0.4331, 0, 0.6704], ["Mn", "4i", 0.1977, 0, 0.0805], ["C", "4i", 0.2011, 0, 0.7704], ["N", "2a", 0, 0, 0]]}}, "values": {"formation_energy_eV_per_atom": -0.408, "energy_above_hull_meV_per_atom": 63, "cohesive_energy_eV_per_atom": 4.79, "band_gap_eV": 0.0, "states_at_fermi_level_per_eV_per_atom": 0.22, "unenhanced_sommerfeld_coefficient_mJ_per_K2_per_mol_of_atoms": 0.53, "density_g_per_cm3": 4.17, "volume_Å3_per_atom": 12.98, "magnetic_order": "antiferromagnetic", "kind_of_order_is_decided_in_this_method": true, "net_moment_μB_per_formula_unit": 0.0, "dimensions_of_bonding": 3, "is_polar": false, "nearest_neighbours_Å": {"Mn–N": 1.83, "Mn–C": 1.93, "Ca–N": 2.42}, "neighbours": {"Ca": "2 N at 2.42 Å (88° apart), 5 C (1 at 2.74, 2 at 2.84 and 2 at 3.04 Å) and 5 Mn (2 at 3.02, 2 at 3.05 and 1 at 3.12 Å) [1 more C at 3.46 Å]", "Mn": "1 N at 1.83 Å, 3 C (2 at 1.93 and 1 at 2.01 Å) and 2 Mn at 2.49 Å [MnNC₃ tetrahedron, angles 102 to 121°]", "C": "3 Mn (2 at 1.93 and 1 at 2.01 Å) and 5 Ca (1 at 2.74, 2 at 2.84 and 2 at 3.04 Å)", "N": "2 Mn at 1.83 Å (180° apart) and 4 Ca at 2.42 Å"}, "shortest_distances_of_other_pairs_Å": {"Ca–Ca": 3.17}, "lowest_mixture_of_other_formulas": [{"formula": "Ca2C3", "space_group": "C2/m", "share_of_atoms": 0.357, "formation_energy_eV_per_atom": -0.28, "structure_is_from": "our own calculations"}, {"formula": "Ca3MnN3", "space_group": "Cmcm", "share_of_atoms": 0.333, "formation_energy_eV_per_atom": -1.044, "structure_is_from": "the Materials Project"}, {"formula": "Mn4C", "space_group": "Pm-3m", "share_of_atoms": 0.238, "formation_energy_eV_per_atom": -0.076, "structure_is_from": "our own calculations"}, {"formula": "Mn2C", "space_group": "Pnnm", "share_of_atoms": 0.071, "formation_energy_eV_per_atom": -0.077, "structure_is_by_analogy": true}], "energy_above_that_mixture_meV_per_atom": 63}, "notes_on_the_results": {"notes": ["Through its 5 C and 2 N, Ca shares faces with 3 Ca, edges with 5 Ca and 6 Mn, and corners with 6 Ca and 7 Mn. Through its 3 C and 1 N, Mn shares edges with 6 Ca and 2 Mn, and corners with 7 Ca and 3 Mn (Mn–C/N–Mn 121 to 180°).", "The formation energy is relative to fcc Ca, antiferromagnetic δ-Mn (lower in r²SCAN than its usual form), graphite and N₂ molecules.", "Its electrons could fill whole bands, but these overlap the next by at least 1.24 eV."]}, "run_times": {"relaxation_and_ground_state": ["The learned potential PET-OMat, first guess at the structure, which DFT may not use (7 atoms): 7 s on 4 vCPUs (Intel Xeon).", "r²SCAN single point, 2 runs (7 atoms): 10 s (120 k-points, spin-polarised) and 10 s (540 k-points, light settings) on 4 vCPUs (AMD EPYC).", "r²SCAN single point, 33 runs (spin-polarised): from 7 s (7 atoms, 540 k-points, light settings) to 20 s (14 atoms, 270 k-points, light settings) on 16 vCPUs (AMD EPYC), summing to 6.8 min.", "r²SCAN relaxation, 5 runs (spin-polarised): from 17 s (7 atoms, 450 k-points, 7 steps) to 24 s (14 atoms, 216 k-points, 8 steps) on 16 vCPUs (AMD EPYC), summing to 97 s.", "r²SCAN single point with band energies (14 atoms, 540 k-points, bands at 346 k-points, spin-polarised): 49 s on 16 vCPUs (AMD EPYC).", "Together these used 2.5 vCPU-hours."]}}